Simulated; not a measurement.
{"step": "cyclo[BBB]* → BBB*", "face": "Rh(211)", "about": "Part of a survey of atoms and small clusters of C, B, Si and P, some with N or O, which a precursor or co-reactant might leave in the thermal atomic layer deposition of Rh on itself. The slab was cut from the crystal at rev-vdW-DF2's lattice (a = 3.811 Å), and is 8.4 Å thick, with its lowest 50% of atoms held. It has (111) terraces three atoms wide, between (100) steps. In rev-vdW-DF2's tests of this slab with Cl, CO and an adatom, a finer k-mesh than the energies' moved an energy of adsorption by up to 0.02 eV (1.3%), a wider cell (where the site was the same) by 0.006 eV (0.4%), and more held layers by 0.03 eV (1.7%), where the percentages are of those energies' mean size. The clean slab has no moment in rev-vdW-DF2, but r²SCAN+rVV10 has a magnetic state that is 2 meV an atom lower, which isn't used.", "method": "Plane-wave PAW DFT in our DFT code. rev-vdW-DF2 made the structures and vibrations, from starts that learned potentials proposed, and r²SCAN+rVV10, optB88-vdW and RPBE are single points on those structures. optB88-vdW is close kin to rev-vdW-DF2, so their agreement shows little, and RPBE has no dispersion, so it binds large fragments too weakly. A star marks what is adsorbed. Each fragment is alone in its cell on a clean face, where a film that grows is crowded and rough. Energies are electronic, with no zero-point energy unless they say so. The slab is Rh72, with its lowest 36 atoms held, in a cell of 1.07 nm² by 22.5 Å, with a dipole correction. Its k-mesh is 2×2 shifted for structures and 3×3 for energies, which are extrapolated from a Gaussian smearing of 0.2 eV. Each energy had a search for lower electronic states. rev-vdW-DF2's also tested for a magnet, and the other methods have spin only where it found one. Wavenumbers are with the slab held still, so by the reduced mass the stretch of a bond to one of its atoms is too low, by up to about half where that atom is much the lighter. Reactants and products are each at their lowest found, and apart, from runs that aren't among those timed here. Atoms count as bonded within 1.22 times the sum of their covalent radii plus 0.1 Å, and hollows of different stacking aren't told apart.", "search": "The learned potential PET-MAD began 18 scans and 40 guesses with the bonds half made, and refined the lowest, which it also tried at 24 other places. Another learned potential climbed from 32 copies of the lowest tops. DFT tried 2 of the lowest paths, and a lower one may exist. Moves between sites and conformers are taken to be faster than the step. One calculator jumped between all these structures, which is the likely cause of any warning on its trajectory's energy.", "known_errors": ["Against 15 barriers of small molecules on Ru, Rh, Ir and NiAl, derived from measurements (three are those of functionals that match molecular beams, one of them RPBE), the mean absolute error was 0.41 eV (46% of the mean size) in rev-vdW-DF2, 0.50 (55%) in r²SCAN+rVV10, 0.35 (39%) in optB88-vdW and 0.16 (18%) in RPBE. On average rev-vdW-DF2 put the 7 from the gas 0.56 eV (77%) too low, the 5 splittings on the surface 0.29 eV (31%) too low and the 3 recombinations 0.28 eV (22%) too high. In rev-vdW-DF2, 29 differences between them of over 0.2 eV (0.87 on average) were 58% off, and 86% had the right sign. So rev-vdW-DF2 missed our pass mark (0.2 eV and 25%, with differences under 50% off and 85% right in sign). RPBE met it. Trends between faces are barely tested. No measured case had a halogen, a precursor or a large ligand, or was on Mo or a silicide.", "No measured case had B, Si, P, a bare cluster or a C–C scission, and the error in an energy of formation grows with each atom.", "A random 162 steps were searched again on PET-MAD alone, about three times as hard and from another seed. In rev-vdW-DF2 its top was over 0.1 eV lower (about 14% of a typical barrier) in 24, and that much higher in 11. Only 10 of the lower ones were converged saddles that lead to the products, and those were at most 0.5 eV lower.", "As a test of the program alone, VASP made r²SCAN+rVV10 single points on the same structures for 1099 steps of smaller fragments without spin. Its barriers differed from our DFT code's by a mean 0.004 eV (0.6% of their mean size), and by at most 0.03."], "outcome": "The top is a saddle that was converged on DFT's forces, with a negative curvature along its mode. DFT relaxations from its two sides gave the structures before and after it. Those could stop at 0.05 eV/Å, so either may be a shelf and no true minimum.", "top_above_the_reactants_eV": {"rev-vdW-DF2": 0.06, "r²SCAN+rVV10": 0.1, "optB88-vdW": 0.05, "RPBE": 0.07, "range": "0.05 eV, of values near zero (0.05 eV without RPBE)"}, "reaction_energy_eV": {"rev-vdW-DF2": -0.82, "r²SCAN+rVV10": -0.85, "optB88-vdW": -0.83, "RPBE": -1.11, "range": "0.29 eV, 32% of their mean size (0.03 eV without RPBE)", "signs": "agree"}, "rates": {"about": "By transition-state theory, at kT/h over the highest in free energy of the top and the two sides, with no tunnelling, diffusion or count of equivalent paths. Where two fragments meet, a constant is per site, and is to be multiplied by both coverages. The adsorbate's atoms vibrate harmonically on a rigid slab, with imaginary modes and those under 50 cm⁻¹ raised to that, which understates the entropy of what is loosely bound.", "°C": [200, 300, 400], "forward": {"rev-vdW-DF2_zero_point_change_to_the_top_eV": -0.03, "rev-vdW-DF2_prefactor_over_the_top_at_300_°C_per_s": "7.2e+12", "log10_rate_constant_per_s": {"rev-vdW-DF2": [12.5, 12.6, 12.7], "r²SCAN+rVV10": [12.2, 12.3, 12.4], "optB88-vdW": [12.6, 12.7, 12.8], "RPBE": [12.5, 12.6, 12.7], "range": [0.4, 0.4, 0.4], "range_without_RPBE": [0.4, 0.4, 0.4]}}, "backward": {"rev-vdW-DF2_zero_point_change_to_the_top_eV": -0.04, "rev-vdW-DF2_prefactor_over_the_top_at_300_°C_per_s": "4.6e+12", "log10_rate_constant_per_s": {"rev-vdW-DF2": [3.6, 5.2, 6.4], "r²SCAN+rVV10": [3.0, 4.7, 5.9], "optB88-vdW": [3.6, 5.2, 6.3], "RPBE": [0.5, 2.6, 4.2], "range": [3.1, 2.6, 2.2], "range_without_RPBE": [0.6, 0.5, 0.5]}}}, "in_rev-vdW-DF2": {"apart": {"cyclo[BBB]*": "B to 3 Rh (×2); B to 4 Rh", "BBB*": "B to 6 Rh (×2); B to 4 Rh"}, "along_the_path": {"before": {"eV_against_the_top_on_the_structures_mesh": -0.07, "parting_B1–B2_Å": 1.88, "bonded": "B to 3 Rh (×2); B to 4 Rh"}, "top": {"eV_against_the_top_on_the_structures_mesh": 0.0, "parting_B1–B2_Å": 2.38, "bonded": "B to 3 Rh (×2); B to 4 Rh"}, "after": {"eV_against_the_top_on_the_structures_mesh": -0.04, "parting_B1–B2_Å": 2.87, "bonded": "B to 3 Rh (×2); B to 5 Rh"}}, "at_the_top": {"bonds_to_the_slab_Å": {"B1–Rh(s)": [2.03, 2.06, 2.11], "B2–Rh(s)": [2.03, 2.06, 2.11], "B3–Rh(s)": [2.19, 2.19, 2.25, 2.25]}, "own_bonds_Å": {"B1–B3": 1.83, "B2–B3": 1.83}, "bader_charge_e": 0.37, "bader_charges_e": {"B1": 0.18, "B2": 0.18, "B3": 0.01}, "work_function_eV": {"clean": 5.15, "with_it": 5.25}, "d_band_centre_of_the_bonded_atoms_when_clean_eV": -1.79, "largest_move_of_a_slab_atom_Å": 0.18, "wavenumbers_cm-1": "144 307 340 378 402 469 526 580 598", "structure_Å": "B1 0.00 0.00 0.31; B2 -1.85 1.51 0.31; B3 -1.80 -0.32 0.28; Rh(s) -0.48 -0.86 -1.46; Rh(s) -0.05 1.82 -0.65; Rh(s) 1.93 -0.01 -0.54; Rh(s) -2.59 0.86 -1.46; Rh(s) -2.24 3.40 -0.55; Rh(s) -1.86 -2.50 0.07; Rh(s) -3.93 -0.81 0.07"}}, "doubts": ["Some of these results are doubtful; see the notes after them."], "notes_on_the_results": {"doubts": ["BBB* moves an atom of the slab by 1.37 Å, so it doesn't simply lie on the face as that was cut.", "On a rigid slab the saddle has no imaginary mode, so its lowest one is left out of the rates."]}, "run_times": ["a search for a fragment's poses with the learned potential PET-MAD (75 atoms): 1,145 s on 16 vCPUs (Intel Xeon).", "a search for a step's saddles with the learned potential PET-MAD (75 atoms): 574 s on 16 vCPUs (AMD EPYC).", "rev-vdW-DF2 search for a saddle and its ends in our DFT code, with the learned potential PET-MAD choosing the steps (75 atoms): 1,168 s on 16 vCPUs (Intel Xeon).", "rev-vdW-DF2 relaxation of a slab in our DFT code (72 atoms): 34 s on 16 vCPUs (AMD EPYC).", "rev-vdW-DF2 single point on a slab in our DFT code, with a search for lower electronic states, 3 runs (72 to 75 atoms): 15 to 1,233 s each on 16 vCPUs (AMD EPYC, Intel Xeon).", "r²SCAN+rVV10 single point on a slab in our DFT code, with a search for lower electronic states, 2 runs (72 to 75 atoms): 139 to 161 s each on 16 vCPUs (AMD EPYC).", "optB88-vdW single point on a slab in our DFT code, with a search for lower electronic states, 2 runs (72 to 75 atoms): 33 to 47 s each on 16 vCPUs (AMD EPYC).", "RPBE single point on a slab in our DFT code, with a search for lower electronic states, 2 runs (72 to 75 atoms): 38 to 49 s each on 16 vCPUs (AMD EPYC).", "searches for saddles and their ends with a learned potential, and not DFT (75 atoms): 24 s on one shared H100.", "rev-vdW-DF2 force constants of an adsorbate by finite differences in our DFT code (75 atoms): 226 s on 16 vCPUs (AMD EPYC)."]}